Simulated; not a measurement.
{"formula": "Be4TeO7", "space_group": "F-43m", "property": "large polarons", "method": {"name": "r²SCAN, by Fröhlich's model and Feynman's solution of it, from the band masses, the Born charges and the vibrations at Γ", "program": "dft", "known_error": "In our tests on six simple semiconductors and halides, the electrons' coupling lay within 20% of the value that follows from measurements in five (listed by Devreese, arXiv:cond-mat/0004497) and was half of it in CuCl (whose measured phonon we took from memory), and holes, edges of d or f bands and compounds of Pb, Bi or Po weren't tested."}, "notes": ["Spin–orbit coupling is left out. Where an edge is made of the levels of Te, other than s levels, it can change that carrier's mass severalfold, and the other values change with the mass.", "Masses are in electron masses, at the polar phonons' energy from each band edge, and α is the Fröhlich coupling. The model leaves out short-range forces, which can trap a carrier whatever its α.", "The remaining notes are on the crystal's structure and ground state.", "The gap in r²SCAN is typically 20 to 30% too narrow, by our tests."], "caution": "Some of these results are doubtful; see the notes after them.", "structure": {"cell": {"a": 7.581}, "sites": [["Be", "16e", 0.373, 0.373, 0.373], ["Te", "4a", 0, 0, 0], ["O", "4c", 0.25, 0.25, 0.25], ["O", "24f", 0.2533, 0, 0]], "relaxed_in": "r²SCAN", "starting_structure": "a measured one from the Crystallography Open Database"}, "values": {"electron_frohlich_coupling": 1.17, "electron_polaron_binding_meV": 133, "electron_polaron_mass_m_e": 0.43, "hole_frohlich_coupling": 2.94, "hole_polaron_binding_meV": 342, "hole_polaron_mass_m_e": 4.9, "mean_longitudinal_polar_phonon_meV": 112}, "ground_state": {"method": "r²SCAN", "program": "dft", "energy_above_hull_meV_per_atom": 0, "magnetic_order": "none"}, "notes_on_the_results": {"notes": ["ε∞ is 3.13 and ε₀ is 7.10, and 1/ε∞ − 1/ε₀, as a mean over directions, is 0.178. The longitudinal polar modes that screen most lie between 52 and 127 meV.", "Electrons, at Γ: the conductivity mass is 0.35, and α uses ⟨√m⟩² = 0.35. Summed over the polar modes, α is 1.17, and with a mean phonon of 112 meV the length √(ħ/2mω) is 9.9 Å. The polaron is bound by 133 meV, and its mass is 0.43.", "Holes, at Γ: the conductivity mass is 2.6, and α uses ⟨√m⟩² = 2.2, over 3 bands. Summed over the polar modes, α is 2.94, and with a mean phonon of 112 meV the length √(ħ/2mω) is 4.0 Å. The polaron is bound by 342 meV, and its mass is 4.9. The bands' mixing, which is left out, would make the polaron heavier. By direction and band, the masses run from about 1.1 to 11 or more, so one mass stands for them only roughly. So heavy a carrier, with so short a length, may really be a small polaron, which this model doesn't describe."]}, "run_times": {"this_property": ["r²SCAN DFPT Γ-point phonons, permittivity and Born charges with their ground state (12 atoms, 5×5×5 k-mesh, further k-points of its own for the field's response): 17 s on 16 vCPUs (AMD EPYC).", "r²SCAN single point with band energies (12 atoms, 5×5×5 k-mesh, bands at 49 k-points): 9 s on 4 vCPUs (AMD EPYC).", "Together these used 5.1 vCPU-minutes."]}}